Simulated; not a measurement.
{"formula": "PtGeS4", "space_group": "P2/m", "property": "one free layer's structure and bands, and the energy to peel it off the crystal", "method": {"name": "r²SCAN+rVV10, with HSE06 for the gap that is marked so", "program": "dft", "known_error": "In our tests its exfoliation energies lay within the wide scatter of measurements for three crystals and 35% under the one measurement for a fourth, the gaps of 11 monolayers were on average a fifth narrower than tunnelling spectra give on a substrate (which itself narrows them), and the ionisation energies of three dichalcogenides were within 0.15 eV of the usual values on a substrate, so that with the narrow gaps their affinities came out 0.4 to 0.6 eV too large, while wide-gap BN's ionisation energy was 1.5 eV too small. Those tests were all without HSE06."}, "notes": ["Here k is in the reciprocal vectors of the layer's cell.", "The layer's other figures leave out spin–orbit coupling.", "The shortest contact between the crystal's layers is S–S.", "The layer was relaxed with about 14 Å of vacuum between its images, keeping its symmetry, and wasn't tested for distortions or unstable vibrations. Its cell is converged to about 0.3% by its stress, with any steps made between relaxations in fixed cells.", "The space group and the ground state are the bulk crystal's, as are the sizes of the errors in the later notes, though their warnings about the method hold for the layer too.", "The remaining notes are on the crystal's structure and ground state.", "The gap in r²SCAN+rVV10 is typically 20 to 30% too narrow, by our tests."], "caution": "Some of these results are doubtful; see the notes after them.", "structure": {"free_layer": {"layer_group_in_its_standard_setting": "p2/m11", "cell": {"a": 3.467, "b": 5.979, "gamma": 90.0}, "columns": ["element", "x", "y", "height_Å"], "atoms": [["Pt", 0.0, 0.0, 0.0], ["Ge", 0.5, 0.5, 0.0], ["S", 0.0, 0.6718, -1.345], ["S", 0.5, 0.1653, -1.285], ["S", 0.5, 0.8347, 1.285], ["S", 0.0, 0.3282, 1.345]], "relaxed_in": "r²SCAN+rVV10"}, "bulk_crystal": {"cell": {"a": 5.992, "b": 3.482, "c": 5.601, "beta": 91.1}, "sites": [["Pt", "1a", 0, 0, 0], ["Ge", "1e", 0.5, 0.5, 0], ["S", "2m", 0.3325, 0, 0.2396], ["S", "2n", 0.1613, 0.5, 0.7718]], "relaxed_in": "r²SCAN+rVV10", "starting_structure": "a calculated one from the Open Quantum Materials Database"}}, "values": {"exfoliation_energy_meV_per_Å2": 19.4, "exfoliation_energy_meV_per_atom": 67, "exfoliation_energy_from_a_better_stacking_meV_per_Å2": 19.7, "layer_band_gap_eV": 1.43, "layer_gap_is_direct": false, "layer_least_direct_gap_eV": 1.94, "layer_valence_top_at": "Γ", "layer_conduction_bottom_at": "a point near k = (0.23, 0.26)", "layer_band_gap_hse06_eV": 2.07, "layer_band_gap_with_spin_orbit_eV": 1.47, "layer_ionisation_energy_eV": 6.39, "layer_electron_affinity_eV": 4.97, "layer_magnetic_order": "none", "layer_thickness_between_outermost_nuclei_Å": 2.69, "layer_strain_when_freed_percent": {"least": -0.4, "greatest": -0.2}, "layer_spacing_in_the_crystal_Å": 5.6, "shortest_contact_between_layers_Å": 3.51}, "ground_state": {"method": "r²SCAN+rVV10", "program": "dft", "energy_above_hull_meV_per_atom": 13, "magnetic_order": "none"}, "notes_on_the_results": {"notes": ["By an estimate from runs of rigid layers, the crystal would gain 0.4 meV/Å² by sliding its layers to another stacking.", "Where the edges lie is less sure than the gap, since other valleys may come close.", "In HSE06, by the DFT code, at the same positions and without spin–orbit coupling, the layer's gap is 2.07 eV, indirect by 0.53 eV. The crystal's gap in HSE06 is 1.82 eV.", "In the DFT code's r²SCAN+rVV10, the layer's gap is 1.47 eV with spin–orbit coupling and 1.43 eV without.", "The remaining notes are on the crystal's structure and ground state.", "The crystal's relaxation moved far from the starting structure."]}, "run_times": {"this_property": ["r²SCAN+rVV10 single point, 11 runs (6 atoms): from 7 s to 10 s (both of those: 140 k-points) on 4 vCPUs (AMD EPYC), summing to 87 s.", "r²SCAN+rVV10 relaxation in a fixed cell, 4 runs (6 atoms, 28 k-points, cell with vacuum, 4 steps): 10 to 14 s each on 4 vCPUs (AMD EPYC), summing to 50 s.", "r²SCAN+rVV10 single point with band energies, 2 runs (6 atoms, 28 k-points, bands at 67 k-points, cell with vacuum): 9 to 12 s each on 16 vCPUs (AMD EPYC).", "r²SCAN+rVV10 single point with band energies, 4 runs (6 atoms, 28 k-points, cell with vacuum): from 10 s (bands at 15 k-points) to 16 s (bands at 37 k-points) on 4 vCPUs (AMD EPYC), summing to 51 s.", "HSE06 single point with band energies (6 atoms, 70 k-points, bands at 4 k-points): 18 s on 32 vCPUs (AMD EPYC).", "HSE06 single point with band energies (6 atoms, 128 k-points, bands at 7 k-points): 13 s on 16 vCPUs (AMD EPYC).", "r²SCAN+rVV10+SOC single point with band energies (6 atoms, 18 k-points, bands at 14 k-points): 6 s on 16 vCPUs (AMD EPYC).", "Together these used 33 vCPU-minutes."]}}